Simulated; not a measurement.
{"material": "PtSi on GaP(001)", "family": "semiconductors under one contact", "design": {"semiconductor": "GaP", "face": "(001)", "contact": "PtSi"}, "name": "PtSi on GaP(001)", "semiconductor": "GaP", "semiconductor_face": "(001)", "contact": "PtSi", "contact_structure": "MnP type", "contact_space_group": "Pnma", "spin": "none, so any magnetic order is left out", "terminating_element": null, "segregated_element": null, "method": "Periodic cells of alternating semiconductor and contact, each with two interfaces and its own orientation of the contact, which takes the strain. The learned potential PET-MAD chose each cell's endings and arrangement. Our DFT code then relaxed all but the semiconductor's middle in r²SCAN (PAW, 480 eV). A barrier joins r²SCAN's Fermi level to the bulk's HSE06 band edges through the electrostatic potential in that middle, with spin–orbit coupling in the valence edge. It and the interface energy are means of the cell's two interfaces. The interface energy is against the bulk semiconductor and the strained contact, whose strain energy is the learned potential's, at the chemical potentials given, which are in the middle of any range that is left free, and against the pure element for any added atoms. That with no reservoir has each cell at the potentials that favour it least, of those that the two crystals allow. A relaxation has settled once its forces are under 0.12 eV/Å and the next step promises under 0.03 eV, or once they are under 0.35 eV/Å and two steps have gained under 0.03 eV.", "check_against_measurements": {"summary": "The calculated electron barriers were compared with 84 published values, for cleanly laid metals and a few silicides on 16 semiconductors, and their difference between two semiconductors under one contact was 0.42 eV off (root mean square), or 0.38 eV without two partly finished cases. Diamond, SiC, GaN and ZnO were then set aside, as their barriers had been 0.6 to 1.2 eV off in separate checks of changing the contact, and on the other eleven it was 0.30 eV off, against 0.58 eV for predicting none, with barriers that were 0.16 eV too low on average, and nearly 0.4 eV on ZnS, ZnTe and CdTe. The difference between two contacts on one III–V crystal was worse than predicting none, and so was that between two nitrides or other such compounds on Si or Ge. On Ge, counting a later comparison, six of the seven contacts that were calculated under 0.35 eV measure 0.49 to 0.60. The ordered alloys, InAs, GaSb, AlSb, AlP, BP, BAs, BeTe, CdSe, the polar faces of CdS, compound contacts on any of these but Si and Ge, hole barriers, interface energies and the effect of changing the face are unchecked.", "properties": {"electron barrier": {"bar": "missed, with an error in a change of 0.42 eV, against a bar of 0.40 and 1.50 for predicting no change, once two partly finished cases are counted", "least_change_taken_as_resolved": "0.45 eV"}}, "failed": {"a barrier's change between two contacts on one III–V crystal": "an error in a change of 0.22 eV, against a bar of 0.40 and 0.17 for predicting no change", "a barrier's change between two nitrides or other such compounds on Si or Ge": "an error in a change of 0.36 eV, against a bar of 0.40 and 0.26 for predicting no change"}}, "notes": ["every interface is clean and at 0 K; the search lets the outer 3 to 4 Å of each crystal mix, which for a reactive metal can take up most or all of the contact, as that may be only 11 Å thick", "the search is short and can miss the lowest arrangement, and the barriers have no image lowering or band bending", "the k-mesh is shifted to leave out the zone's centre, so states at a band's very edge aren't sampled; a negative barrier means that the Fermi level lies in the band, and its size is rough", "VASP supplied the band edges' small steps from the k-mesh to the true extrema, and the spin–orbit shift"], "electron_barrier_eV": 1.44, "hole_barrier_eV": 0.8, "hse06_band_gap_eV": 2.23, "interface_energy_J_per_m2": 0.81, "interface_energy_with_no_reservoir_J_per_m2": 1.46, "values_are": "means over the cells", "cells_without_a_result": 0, "barrier_standard_error_eV": 0.08, "barrier_standard_error_is": "from the 0.14 eV by which such a contact's cells usually scatter", "chemical_potentials_against_the_elements_eV": {"Ga": -0.53, "P": -0.53, "Pt": -0.69, "Si": -0.69}, "cells": [{"contact_face": "(001)", "contact_strains_percent": [0.6, -2.9], "area_angstrom2": 59.4, "formula": "Ga42P36Pt36Si30", "electron_barrier_eV": 1.35, "hole_barrier_eV": 0.88, "interface_energy_J_per_m2": 0.76, "k_mesh": [6, 4, 1], "largest_force_eV_per_angstrom": 0.077, "relaxation_settled": true, "thickest_mixed_layer_angstrom": 0.0, "contact_atoms": 66, "contact_atoms_over_3.6_angstrom_from_the_semiconductors": 45, "structure_from_the_learned_potential": {"lattice_angstrom": [[3.854, 3.854, 0.0], [-7.707, 7.707, 0.0], [2.597, -2.273, 43.588]], "species": ["Pt", "Pt", "Pt", "Si", "Si", "Si", "Si", "Si", "Si", "Pt", "Pt", "Pt", "Pt", "Pt", "Pt", "Ga", "Ga", "Ga", "Ga", "Ga", "P", "P", "P", "P", "Ga", "Ga", "Ga", "Ga", "P", "P", "P", "P", "Ga", "Ga", "Ga", "Ga", "P", "P", "P", "P", "Ga", "Ga", "Ga", "Ga", "P", "P", "P", "P", "Ga", "Ga", "Ga", "Ga", "P", "P", "P", "P", "Ga", "Ga", "Ga", "Ga", "P", "P", "P", "P", "Ga", "Ga", "Ga", "Ga", "P", "P", "P", "P", "Ga", "Ga", "Ga", "Ga", "P", "P", "P", "P", "Ga", "Ga", "Ga", "Ga", "P", "P", "P", "P", "Ga", "Ga", "Ga", "Ga", "Ga", "Pt", "Pt", "Pt", "Pt", "Pt", "Pt", "Si", "Si", "Si", "Si", "Si", "Si", "Pt", "Pt", "Pt", "Pt", "Pt", "Pt", "Si", "Si", "Si", "Si", "Si", "Si", "Pt", "Pt", "Pt", "Pt", "Pt", "Pt", "Si", "Si", "Si", "Si", "Si", "Si", "Pt", "Pt", "Pt", "Pt", "Pt", "Pt", "Si", "Si", "Si", "Si", "Si", "Si", "Pt", "Pt", "Pt"], "cartesian_positions_angstrom": [[-3.764, 5.575, -16.413], [-6.308, 8.132, -16.386], [-1.19, 2.986, -16.252], [-3.793, 8.117, -15.697], [1.249, 2.906, -15.532], [-1.373, 5.418, -15.517], [-3.591, 10.803, -14.53], [1.498, 5.667, -14.417], [-4.372, 4.704, -14.289], [-5.004, 6.988, -13.968], [0.127, 1.583, -13.785], [-2.836, 8.708, -13.615], [-2.139, 4.049, -13.444], [2.003, 3.587, -13.352], [-0.654, 6.394, -13.44], [-5.19, 8.972, -12.438], [-3.027, 6.445, -12.423], [-0.063, 3.796, -11.861], [3.4, 4.109, -11.389], [-3.48, 3.688, -11.335], [-3.944, 9.69, -10.397], [-3.763, 5.732, -10.266], [0.059, 5.6, -10.16], [-0.06, 2.099, -10.103], [-1.965, 9.619, -9.004], [1.946, 1.963, -8.864], [-1.892, 5.757, -8.84], [1.921, 5.772, -8.72], [-5.78, 7.688, -7.574], [-1.927, 7.729, -7.55], [1.947, 3.827, -7.426], [-1.941, 3.871, -7.43], [3.893, 3.851, -6.126], [0.002, 3.851, -6.104], [-3.882, 3.865, -6.122], [-3.859, 7.705, -6.164], [0.0, 1.927, -4.769], [0.0, 5.781, -4.769], [-3.854, 5.781, -4.769], [-3.854, 9.634, -4.769], [-1.927, 9.634, -3.406], [1.927, 1.927, -3.406], [-1.927, 1.927, -3.406], [-1.927, 5.781, -3.406], [-5.781, 7.708, -2.044], [1.927, 3.854, -2.044], [-1.927, 3.854, -2.044], [-1.927, 7.708, -2.044], [-3.854, 3.854, -0.681], [-3.854, 7.708, -0.681], [3.854, 3.854, -0.681], [0.0, 3.854, -0.681], [-3.854, 5.781, 0.681], [-3.854, 9.634, 0.681], [0.0, 1.927, 0.681], [0.0, 5.781, 0.681], [-1.927, 1.927, 2.044], [-1.927, 5.781, 2.044], [-5.781, 5.781, 2.044], [-5.781, 9.634, 2.044], [-1.927, 3.854, 3.406], [-1.927, 7.708, 3.406], [-5.781, 7.708, 3.406], [1.927, 3.854, 3.406], [3.854, 3.854, 4.769], [0.0, 3.854, 4.769], [0.0, 7.708, 4.769], [-3.854, 7.708, 4.769], [-0.027, 1.933, 6.124], [0.002, 5.775, 6.139], [-3.834, 5.775, 6.123], [-3.85, 9.634, 6.134], [1.903, 1.959, 7.462], [-1.899, 9.618, 7.481], [-1.922, 5.752, 7.507], [-1.934, 1.936, 7.525], [-5.792, 7.728, 8.779], [-1.851, 7.676, 8.851], [1.882, 3.857, 8.877], [-1.932, 3.85, 8.928], [-3.839, 7.729, 10.074], [-7.709, 7.691, 10.153], [-0.016, 3.911, 10.319], [0.029, 7.624, 10.346], [-4.018, 5.858, 11.478], [-3.694, 9.634, 11.507], [0.008, 1.879, 11.527], [0.0, 5.709, 11.894], [-5.685, 9.372, 12.616], [-2.129, 6.392, 12.657], [-5.738, 6.086, 13.202], [-0.702, 1.326, 13.718], [-3.197, 3.88, 13.844], [0.69, 5.218, 14.446], [-1.784, 7.831, 14.604], [-4.456, 10.447, 14.611], [-6.089, 8.197, 14.804], [-3.736, 5.967, 15.243], [-1.179, 3.298, 15.248], [1.189, 3.127, 15.66], [-3.822, 8.382, 15.75], [-1.319, 5.733, 15.769], [1.352, 5.875, 16.709], [-3.58, 11.168, 16.731], [-1.144, 8.547, 16.825], [-5.035, 7.177, 17.551], [0.114, 1.995, 17.574], [-2.461, 4.554, 17.6], [-3.163, 9.156, 18.138], [2.009, 3.954, 18.023], [-0.574, 6.529, 18.128], [-5.622, 9.162, 18.85], [-0.457, 4.012, 18.865], [-3.045, 6.585, 18.852], [-5.732, 6.455, 19.844], [-0.624, 1.277, 19.834], [-3.174, 3.861, 19.866], [-4.443, 10.421, 20.549], [0.708, 5.272, 20.57], [-1.873, 7.849, 20.549], [-6.29, 8.413, 21.188], [-1.134, 3.255, 21.197], [-3.725, 5.845, 21.189], [-3.837, 8.398, 21.897], [1.305, 3.241, 21.901], [-1.275, 5.822, 21.876], [-3.707, 11.078, 22.879], [1.438, 5.945, 22.899], [-1.152, 8.537, 22.88], [-5.015, 7.132, 23.607], [0.152, 1.959, 23.635], [-2.444, 4.545, 23.576], [-3.157, 9.129, 24.225], [2.0, 3.967, 24.199], [-0.614, 6.566, 24.183], [-5.602, 9.13, 24.994], [-0.458, 4.012, 24.888], [-3.042, 6.574, 24.922], [-5.763, 6.452, 25.957], [-0.626, 1.269, 25.983], [-3.2, 3.822, 25.921], [-4.43, 10.396, 26.691], [0.734, 5.215, 26.577], [-1.867, 7.856, 26.642]]}, "structure_relaxed_in_r2scan": {"lattice_angstrom": [[3.854, 3.854, 0.0], [-7.707, 7.707, 0.0], [2.659, -2.289, 43.514]], "species": ["Pt", "Pt", "Pt", "Si", "Si", "Si", "Si", "Si", "Si", "Pt", "Pt", "Pt", "Pt", "Pt", "Pt", "Ga", "Ga", "Ga", "Ga", "Ga", "P", "P", "P", "P", "Ga", "Ga", "Ga", "Ga", "P", "P", "P", "P", "Ga", "Ga", "Ga", "Ga", "P", "P", "P", "P", "Ga", "Ga", "Ga", "Ga", "P", "P", "P", "P", "Ga", "Ga", "Ga", "Ga", "P", "P", "P", "P", "Ga", "Ga", "Ga", "Ga", "P", "P", "P", "P", "Ga", "Ga", "Ga", "Ga", "P", "P", "P", "P", "Ga", "Ga", "Ga", "Ga", "P", "P", "P", "P", "Ga", "Ga", "Ga", "Ga", "P", "P", "P", "P", "Ga", "Ga", "Ga", "Ga", "Ga", "Pt", "Pt", "Pt", "Pt", "Pt", "Pt", "Si", "Si", "Si", "Si", "Si", "Si", "Pt", "Pt", "Pt", "Pt", "Pt", "Pt", "Si", "Si", "Si", "Si", "Si", "Si", "Pt", "Pt", "Pt", "Pt", "Pt", "Pt", "Si", "Si", "Si", "Si", "Si", "Si", "Pt", "Pt", "Pt", "Pt", "Pt", "Pt", "Si", "Si", "Si", "Si", "Si", "Si", "Pt", "Pt", "Pt"], "cartesian_positions_angstrom": [[-3.812, 5.581, -16.402], [-6.379, 8.139, -16.341], [-1.218, 2.965, -16.22], [-3.818, 8.177, -15.698], [1.259, 3.022, -15.539], [-1.424, 5.42, -15.525], [-3.607, 10.834, -14.475], [1.415, 5.67, -14.416], [-4.27, 4.763, -14.226], [-4.983, 7.014, -13.983], [0.09, 1.684, -13.888], [-2.793, 8.726, -13.636], [-2.073, 4.017, -13.4], [2.003, 3.628, -13.331], [-0.707, 6.459, -13.478], [-5.22, 9.016, -12.494], [-3.017, 6.497, -12.384], [0.003, 3.85, -11.79], [3.38, 4.095, -11.377], [-3.506, 3.686, -11.354], [-3.934, 9.681, -10.395], [-3.785, 5.734, -10.278], [0.044, 5.627, -10.13], [-0.051, 2.1, -10.115], [-1.974, 9.625, -9.004], [1.946, 1.959, -8.87], [-1.916, 5.766, -8.842], [1.929, 5.772, -8.727], [-5.781, 7.692, -7.571], [-1.93, 7.734, -7.548], [1.946, 3.828, -7.428], [-1.949, 3.872, -7.44], [3.891, 3.849, -6.128], [-0.004, 3.851, -6.111], [-3.886, 3.863, -6.125], [-3.859, 7.704, -6.166], [0.0, 1.927, -4.769], [0.0, 5.781, -4.769], [-3.854, 5.781, -4.769], [-3.854, 9.634, -4.769], [-1.927, 9.634, -3.406], [1.927, 1.927, -3.406], [-1.927, 1.927, -3.406], [-1.927, 5.781, -3.406], [-5.781, 7.708, -2.044], [1.927, 3.854, -2.044], [-1.927, 3.854, -2.044], [-1.927, 7.708, -2.044], [-3.854, 3.854, -0.681], [-3.854, 7.708, -0.681], [3.854, 3.854, -0.681], [0.0, 3.854, -0.681], [-3.854, 5.781, 0.681], [-3.854, 9.634, 0.681], [0.0, 1.927, 0.681], [0.0, 5.781, 0.681], [-1.927, 1.927, 2.044], [-1.927, 5.781, 2.044], [-5.781, 5.781, 2.044], [-5.781, 9.634, 2.044], [-1.927, 3.854, 3.406], [-1.927, 7.708, 3.406], [-5.781, 7.708, 3.406], [1.927, 3.854, 3.406], [3.854, 3.854, 4.769], [0.0, 3.854, 4.769], [0.0, 7.708, 4.769], [-3.854, 7.708, 4.769], [-0.025, 1.935, 6.129], [-0.0, 5.778, 6.142], [-3.842, 5.777, 6.125], [-3.844, 9.635, 6.136], [1.906, 1.96, 7.464], [-1.902, 9.631, 7.49], [-1.928, 5.753, 7.506], [-1.938, 1.942, 7.53], [-5.798, 7.741, 8.796], [-1.861, 7.681, 8.841], [1.883, 3.861, 8.875], [-1.944, 3.859, 8.934], [-3.839, 7.733, 10.078], [-7.716, 7.708, 10.166], [-0.018, 3.917, 10.317], [0.002, 7.647, 10.348], [-4.045, 5.877, 11.486], [-3.7, 9.636, 11.488], [0.015, 1.896, 11.555], [-0.028, 5.72, 11.866], [-5.67, 9.398, 12.643], [-2.138, 6.387, 12.654], [-5.777, 6.047, 13.174], [-0.712, 1.296, 13.721], [-3.226, 3.857, 13.946], [0.674, 5.184, 14.501], [-1.817, 7.811, 14.6], [-4.485, 10.464, 14.634], [-6.088, 8.168, 14.823], [-3.783, 5.95, 15.248], [-1.194, 3.25, 15.26], [1.156, 3.054, 15.606], [-3.822, 8.398, 15.753], [-1.363, 5.699, 15.722], [1.35, 5.861, 16.75], [-3.613, 11.123, 16.773], [-1.184, 8.507, 16.83], [-5.004, 7.175, 17.529], [0.186, 1.969, 17.528], [-2.452, 4.579, 17.574], [-3.121, 9.157, 18.215], [2.012, 4.008, 18.137], [-0.545, 6.543, 18.18], [-5.594, 9.143, 18.83], [-0.46, 3.985, 18.811], [-3.038, 6.578, 18.827], [-5.698, 6.469, 19.837], [-0.557, 1.302, 19.823], [-3.137, 3.878, 19.856], [-4.451, 10.415, 20.518], [0.691, 5.245, 20.527], [-1.864, 7.807, 20.527], [-6.274, 8.387, 21.199], [-1.146, 3.226, 21.189], [-3.744, 5.834, 21.189], [-3.799, 8.433, 21.86], [1.329, 3.273, 21.869], [-1.241, 5.837, 21.839], [-3.717, 11.07, 22.867], [1.438, 5.939, 22.873], [-1.144, 8.516, 22.868], [-4.977, 7.155, 23.54], [0.198, 1.97, 23.562], [-2.411, 4.585, 23.499], [-3.107, 9.137, 24.186], [2.025, 4.003, 24.179], [-0.55, 6.577, 24.166], [-5.609, 9.094, 24.942], [-0.474, 3.975, 24.838], [-3.041, 6.548, 24.874], [-5.737, 6.45, 25.92], [-0.588, 1.269, 25.976], [-3.173, 3.856, 25.902], [-4.446, 10.39, 26.536], [0.72, 5.22, 26.476], [-1.876, 7.837, 26.523]]}}, {"contact_face": "(101)", "contact_strains_percent": [6.7, -5.8], "area_angstrom2": 59.4, "formula": "Ga37P37Pt28Si25", "electron_barrier_eV": 1.46, "hole_barrier_eV": 0.77, "interface_energy_J_per_m2": 0.76, "rough_electron_barriers_at_the_semiconductors_upper_and_lower_faces_from_the_field_in_its_middle_eV": [1.53, 1.39], "k_mesh": [4, 4, 1], "largest_force_eV_per_angstrom": 0.106, "relaxation_settled": true, "thickest_mixed_layer_angstrom": 0.0, "contact_atoms": 53, "contact_atoms_over_3.6_angstrom_from_the_semiconductors": 34, "structure_from_the_learned_potential": {"lattice_angstrom": [[7.707, 0.0, 0.0], [0.0, 7.707, 0.0], [0.174, 1.443, 39.02]], "species": ["Si", "Si", "Si", "Si", "Pt", "Pt", "Pt", "Pt", "Pt", "Pt", "Si", "Si", "Pt", "Pt", "P", "Ga", "Ga", "Ga", "Ga", "Ga", "P", "P", "P", "P", "Ga", "Ga", "Ga", "Ga", "P", "P", "P", "P", "Ga", "Ga", "Ga", "Ga", "P", "P", "P", "P", "Ga", "Ga", "Ga", "Ga", "P", "P", "P", "P", "Ga", "Ga", "Ga", "Ga", "P", "P", "P", "P", "Ga", "Ga", "Ga", "Ga", "P", "P", "P", "P", "Ga", "Ga", "Ga", "Ga", "P", "P", "P", "P", "Ga", "Ga", "Ga", "Ga", "P", "P", "P", "P", "Ga", "Ga", "Ga", "Ga", "P", "P", "P", "P", "Si", "Pt", "Pt", "Pt", "Pt", "Si", "Si", "Si", "Si", "Si", "Pt", "Pt", "Si", "Pt", "Pt", "Pt", "Pt", "Pt", "Pt", "Si", "Si", "Si", "Si", "Si", "Si", "Si", "Si", "Pt", "Pt", "Pt", "Pt", "Pt", "Pt", "Pt", "Pt", "Si", "Si", "Si", "Si"], "cartesian_positions_angstrom": [[7.596, 0.339, -16.303], [3.757, 0.331, -16.31], [4.086, 4.958, -15.424], [0.175, 4.957, -15.424], [3.814, 2.632, -15.37], [7.655, 2.629, -15.356], [2.167, 6.351, -15.319], [6.02, 6.394, -15.331], [3.965, 0.304, -13.89], [0.215, 0.307, -13.876], [2.013, 1.89, -13.783], [5.879, 1.73, -13.771], [5.727, 4.054, -13.542], [1.874, 4.176, -13.439], [1.99, 6.638, -12.905], [5.824, 6.496, -12.788], [7.647, 3.938, -11.853], [3.846, 3.922, -11.852], [3.857, 7.66, -11.398], [7.606, 7.704, -11.383], [3.829, 2.007, -10.292], [7.694, 2.037, -10.28], [0.027, 5.716, -10.179], [3.879, 5.691, -10.168], [5.765, 1.958, -8.901], [1.917, 1.963, -8.894], [1.948, 5.747, -8.823], [5.807, 5.751, -8.823], [1.928, 0.015, -7.527], [5.779, 0.017, -7.527], [1.928, 3.836, -7.464], [5.78, 3.835, -7.47], [3.858, 3.85, -6.115], [3.855, 0.007, -6.146], [-0.001, 3.848, -6.116], [-0.0, 0.008, -6.147], [3.854, 5.781, -4.769], [3.854, 1.927, -4.769], [0.0, 5.781, -4.769], [0.0, 1.927, -4.769], [5.781, 1.927, -3.406], [5.781, 5.781, -3.406], [1.927, 1.927, -3.406], [1.927, 5.781, -3.406], [5.781, 3.854, -2.044], [5.781, 0.0, -2.044], [1.927, 3.854, -2.044], [1.927, 0.0, -2.044], [0.0, 0.0, -0.681], [0.0, 3.854, -0.681], [3.854, 0.0, -0.681], [3.854, 3.854, -0.681], [0.0, 1.927, 0.681], [0.0, 5.781, 0.681], [3.854, 1.927, 0.681], [3.854, 5.781, 0.681], [1.927, 5.781, 2.044], [1.927, 1.927, 2.044], [5.781, 5.781, 2.044], [5.781, 1.927, 2.044], [1.927, 0.0, 3.406], [1.927, 3.854, 3.406], [5.781, 0.0, 3.406], [5.781, 3.854, 3.406], [3.854, 3.854, 4.769], [3.854, 0.0, 4.769], [7.708, 3.854, 4.769], [7.708, 0.0, 4.769], [3.858, 5.767, 6.136], [3.845, 1.94, 6.129], [7.715, 5.768, 6.132], [7.696, 1.935, 6.11], [1.902, 1.955, 7.483], [5.783, 1.946, 7.491], [5.79, 5.767, 7.509], [1.933, 5.74, 7.519], [1.969, 0.011, 8.785], [5.844, 0.012, 8.817], [5.769, 3.846, 8.902], [1.864, 3.825, 8.932], [3.906, 0.083, 10.13], [0.088, 0.061, 10.166], [3.837, 3.776, 10.264], [7.633, 3.833, 10.376], [3.566, 5.841, 11.382], [7.682, 5.919, 11.619], [3.902, 1.828, 11.667], [0.053, 1.845, 11.677], [5.998, 6.709, 12.923], [1.802, 5.997, 13.009], [5.842, 1.382, 13.108], [1.974, 1.608, 13.13], [4.381, 5.133, 13.413], [1.986, 3.81, 14.059], [5.878, 3.525, 14.185], [3.947, 1.499, 14.583], [0.163, 1.54, 14.639], [0.51, 6.073, 15.034], [6.326, 7.483, 15.435], [2.387, 7.594, 15.568], [4.196, 6.134, 15.54], [0.041, 3.818, 15.601], [3.842, 3.71, 15.66], [4.308, 1.402, 17.105], [0.394, 1.424, 17.11], [1.939, 5.287, 17.159], [5.786, 5.306, 17.204], [2.242, 2.903, 17.344], [6.11, 2.919, 17.331], [2.077, 7.557, 18.006], [6.011, 7.595, 17.951], [3.978, 5.524, 18.719], [0.15, 5.517, 18.704], [4.255, 2.409, 19.398], [0.396, 2.418, 19.422], [3.82, 0.067, 19.619], [7.702, 0.069, 19.629], [2.41, 3.865, 19.636], [6.26, 3.871, 19.636], [4.306, 5.427, 21.166], [0.452, 5.421, 21.164], [1.892, 1.552, 21.236], [5.746, 1.551, 21.214], [2.297, 6.888, 21.418], [6.15, 6.892, 21.396], [2.14, 3.841, 22.099], [6.002, 3.844, 22.082]]}, "structure_relaxed_in_r2scan": {"lattice_angstrom": [[7.707, 0.0, 0.0], [0.0, 7.707, 0.0], [0.198, 1.499, 39.07]], "species": ["Si", "Si", "Si", "Si", "Pt", "Pt", "Pt", "Pt", "Pt", "Pt", "Si", "Si", "Pt", "Pt", "P", "Ga", "Ga", "Ga", "Ga", "Ga", "P", "P", "P", "P", "Ga", "Ga", "Ga", "Ga", "P", "P", "P", "P", "Ga", "Ga", "Ga", "Ga", "P", "P", "P", "P", "Ga", "Ga", "Ga", "Ga", "P", "P", "P", "P", "Ga", "Ga", "Ga", "Ga", "P", "P", "P", "P", "Ga", "Ga", "Ga", "Ga", "P", "P", "P", "P", "Ga", "Ga", "Ga", "Ga", "P", "P", "P", "P", "Ga", "Ga", "Ga", "Ga", "P", "P", "P", "P", "Ga", "Ga", "Ga", "Ga", "P", "P", "P", "P", "Si", "Pt", "Pt", "Pt", "Pt", "Si", "Si", "Si", "Si", "Si", "Pt", "Pt", "Si", "Pt", "Pt", "Pt", "Pt", "Pt", "Pt", "Si", "Si", "Si", "Si", "Si", "Si", "Si", "Si", "Pt", "Pt", "Pt", "Pt", "Pt", "Pt", "Pt", "Pt", "Si", "Si", "Si", "Si"], "cartesian_positions_angstrom": [[7.577, 0.323, -16.296], [3.746, 0.329, -16.315], [4.1, 4.96, -15.425], [0.206, 4.953, -15.412], [3.773, 2.637, -15.451], [7.627, 2.626, -15.436], [2.201, 6.372, -15.368], [6.052, 6.374, -15.363], [3.999, 0.363, -13.884], [0.249, 0.369, -13.869], [2.047, 1.913, -13.745], [5.902, 1.759, -13.747], [5.712, 4.06, -13.566], [1.853, 4.198, -13.506], [1.987, 6.65, -12.956], [5.835, 6.543, -12.84], [7.642, 3.938, -11.863], [3.835, 3.921, -11.867], [3.858, 7.655, -11.402], [7.564, 7.675, -11.373], [3.832, 2.014, -10.297], [7.689, 2.031, -10.291], [0.044, 5.683, -10.174], [3.872, 5.672, -10.182], [5.765, 1.962, -8.899], [1.913, 1.96, -8.9], [1.953, 5.741, -8.811], [5.809, 5.746, -8.83], [1.928, 0.016, -7.528], [5.78, 0.014, -7.531], [1.931, 3.83, -7.46], [5.781, 3.838, -7.469], [3.858, 3.848, -6.114], [3.855, 0.006, -6.148], [0.001, 3.848, -6.116], [-0.0, 0.006, -6.149], [3.854, 5.781, -4.769], [3.854, 1.927, -4.769], [0.0, 5.781, -4.769], [0.0, 1.927, -4.769], [5.781, 1.927, -3.406], [5.781, 5.781, -3.406], [1.927, 1.927, -3.406], [1.927, 5.781, -3.406], [5.781, 3.854, -2.044], [5.781, 0.0, -2.044], [1.927, 3.854, -2.044], [1.927, 0.0, -2.044], [0.0, 0.0, -0.681], [0.0, 3.854, -0.681], [3.854, 0.0, -0.681], [3.854, 3.854, -0.681], [0.0, 1.927, 0.681], [0.0, 5.781, 0.681], [3.854, 1.927, 0.681], [3.854, 5.781, 0.681], [1.927, 5.781, 2.044], [1.927, 1.927, 2.044], [5.781, 5.781, 2.044], [5.781, 1.927, 2.044], [1.927, 0.0, 3.406], [1.927, 3.854, 3.406], [5.781, 0.0, 3.406], [5.781, 3.854, 3.406], [3.854, 3.854, 4.769], [3.854, 0.0, 4.769], [7.708, 3.854, 4.769], [7.708, 0.0, 4.769], [3.861, 5.772, 6.146], [3.85, 1.939, 6.133], [7.716, 5.773, 6.144], [7.698, 1.934, 6.118], [1.907, 1.95, 7.479], [5.783, 1.954, 7.492], [5.791, 5.775, 7.518], [1.936, 5.738, 7.52], [1.985, 0.012, 8.799], [5.85, 0.031, 8.838], [5.767, 3.851, 8.91], [1.868, 3.818, 8.929], [3.916, 0.088, 10.154], [0.105, 0.07, 10.171], [3.832, 3.771, 10.269], [7.643, 3.833, 10.361], [3.537, 5.843, 11.383], [7.683, 5.908, 11.591], [3.898, 1.847, 11.689], [0.049, 1.868, 11.682], [6.01, 6.681, 12.889], [1.79, 5.876, 13.002], [5.834, 1.38, 13.119], [1.969, 1.603, 13.147], [4.402, 5.103, 13.395], [1.963, 3.777, 14.077], [5.905, 3.514, 14.178], [3.96, 1.449, 14.593], [0.157, 1.484, 14.649], [0.533, 6.001, 15.032], [6.354, 7.425, 15.408], [2.404, 7.559, 15.537], [4.213, 6.103, 15.513], [0.036, 3.754, 15.623], [3.826, 3.675, 15.646], [4.279, 1.408, 17.134], [0.366, 1.403, 17.158], [1.924, 5.288, 17.162], [5.758, 5.308, 17.212], [2.208, 2.909, 17.341], [6.096, 2.922, 17.327], [2.093, 7.567, 17.963], [5.997, 7.584, 17.921], [3.944, 5.521, 18.724], [0.13, 5.518, 18.705], [4.271, 2.403, 19.412], [0.395, 2.412, 19.441], [3.828, 0.063, 19.611], [7.692, 0.062, 19.623], [2.424, 3.845, 19.632], [6.273, 3.876, 19.626], [4.313, 5.485, 21.172], [0.456, 5.482, 21.165], [1.87, 1.595, 21.255], [5.737, 1.592, 21.225], [2.3, 6.944, 21.415], [6.153, 6.947, 21.423], [2.129, 3.886, 22.091], [6.0, 3.892, 22.071]]}}, {"contact_face": "(001)", "contact_strains_percent": [6.7, 3.0], "area_angstrom2": 89.1, "formula": "Ga52P48Pt40Si32", "electron_barrier_eV": 1.5, "hole_barrier_eV": 0.74, "interface_energy_J_per_m2": 0.92, "k_mesh": [4, 2, 1], "largest_force_eV_per_angstrom": 0.061, "relaxation_settled": true, "thickest_mixed_layer_angstrom": 0.0, "contact_atoms": 72, "contact_atoms_over_3.6_angstrom_from_the_semiconductors": 45, "structure_from_the_learned_potential": {"lattice_angstrom": [[7.707, 0.0, 0.0], [0.0, 11.561, 0.0], [0.914, -5.894, 36.004]], "species": ["Pt", "Pt", "Pt", "Pt", "Si", "Si", "Si", "Si", "Si", "Si", "Si", "Si", "Pt", "Pt", "Pt", "Pt", "Pt", "Pt", "Pt", "Pt", "Ga", "Ga", "Ga", "Ga", "P", "P", "P", "P", "P", "P", "Ga", "Ga", "Ga", "Ga", "Ga", "Ga", "P", "P", "P", "P", "P", "P", "Ga", "Ga", "Ga", "Ga", "Ga", "Ga", "P", "P", "P", "P", "P", "P", "Ga", "Ga", "Ga", "Ga", "Ga", "Ga", "P", "P", "P", "P", "P", "P", "Ga", "Ga", "Ga", "Ga", "Ga", "Ga", "P", "P", "P", "P", "P", "P", "Ga", "Ga", "Ga", "Ga", "Ga", "Ga", "P", "P", "P", "P", "P", "P", "Ga", "Ga", "Ga", "Ga", "Ga", "Ga", "P", "P", "P", "P", "P", "P", "Ga", "Ga", "Ga", "Ga", "Ga", "Ga", "P", "P", "P", "P", "P", "P", "Ga", "Ga", "Ga", "Ga", "Ga", "Ga", "Pt", "Pt", "Pt", "Pt", "Pt", "Pt", "Si", "Si", "Pt", "Pt", "Si", "Si", "Si", "Si", "Si", "Si", "Pt", "Pt", "Pt", "Pt", "Pt", "Pt", "Pt", "Pt", "Si", "Si", "Si", "Si", "Si", "Si", "Si", "Si", "Pt", "Pt", "Pt", "Pt", "Pt", "Pt", "Pt", "Pt", "Si", "Si", "Si", "Si", "Si", "Si", "Si", "Si", "Pt", "Pt", "Pt", "Pt"], "cartesian_positions_angstrom": [[0.473, 7.392, -15.105], [0.572, 1.688, -15.06], [4.426, 1.688, -15.06], [4.327, 7.392, -15.105], [2.833, 11.269, -14.564], [6.687, 11.269, -14.563], [6.814, 5.399, -13.922], [2.96, 5.399, -13.922], [0.803, 9.308, -13.574], [4.657, 9.308, -13.574], [5.171, 3.381, -13.282], [1.317, 3.381, -13.282], [2.432, 7.588, -13.084], [6.421, 1.403, -12.906], [6.286, 7.588, -13.084], [2.567, 1.403, -12.906], [6.649, 10.231, -12.388], [2.795, 10.231, -12.388], [3.357, 3.896, -11.904], [7.211, 3.896, -11.904], [4.581, 0.275, -11.541], [0.727, 0.275, -11.541], [0.483, 7.552, -11.425], [4.337, 7.553, -11.425], [7.738, 5.578, -10.285], [3.886, 5.578, -10.285], [3.761, 2.126, -10.275], [7.615, 2.126, -10.275], [0.064, 9.626, -10.207], [3.917, 9.626, -10.207], [5.814, 5.699, -8.904], [1.961, 5.698, -8.904], [1.874, 1.986, -8.876], [5.728, 1.987, -8.876], [2.004, 9.649, -8.824], [5.858, 9.649, -8.824], [1.947, 3.854, -7.452], [5.804, 3.854, -7.451], [1.919, 7.666, -7.534], [5.773, 7.666, -7.533], [5.767, 0.036, -7.507], [1.912, 0.036, -7.507], [3.842, 0.009, -6.139], [3.874, 3.856, -6.115], [3.849, 7.699, -6.154], [-0.011, 0.009, -6.139], [0.019, 3.856, -6.114], [-0.005, 7.698, -6.153], [3.854, 1.927, -4.769], [3.854, 5.781, -4.769], [3.854, 9.634, -4.769], [0.0, 1.927, -4.769], [0.0, 5.781, -4.769], [0.0, 9.634, -4.769], [5.781, 9.634, -3.406], [5.781, 1.927, -3.406], [5.781, 5.781, -3.406], [1.927, 9.634, -3.406], [1.927, 1.927, -3.406], [1.927, 5.781, -3.406], [5.781, 0.0, -2.044], [5.781, 3.854, -2.044], [5.781, 7.708, -2.044], [1.927, 0.0, -2.044], [1.927, 3.854, -2.044], [1.927, 7.708, -2.044], [0.0, 7.708, -0.681], [0.0, 0.0, -0.681], [0.0, 3.854, -0.681], [3.854, 7.708, -0.681], [3.854, 0.0, -0.681], [3.854, 3.854, -0.681], [0.0, 9.634, 0.681], [0.0, 1.927, 0.681], [0.0, 5.781, 0.681], [3.854, 9.634, 0.681], [3.854, 1.927, 0.681], [3.854, 5.781, 0.681], [1.927, 5.781, 2.044], [1.927, 9.634, 2.044], [1.927, 1.927, 2.044], [5.781, 5.781, 2.044], [5.781, 9.634, 2.044], [5.781, 1.927, 2.044], [1.927, 7.708, 3.406], [1.927, 0.0, 3.406], [1.927, 3.854, 3.406], [5.781, 7.708, 3.406], [5.781, 0.0, 3.406], [5.781, 3.854, 3.406], [3.854, 3.854, 4.769], [3.854, 7.708, 4.769], [3.854, 0.0, 4.769], [7.708, 3.854, 4.769], [7.708, 7.708, 4.769], [7.708, 0.0, 4.769], [3.852, 5.792, 6.205], [3.842, 9.624, 6.08], [3.863, 1.928, 6.108], [7.705, 5.792, 6.205], [7.696, 9.624, 6.08], [7.716, 1.928, 6.108], [1.914, 9.606, 7.408], [5.767, 9.606, 7.408], [5.792, 1.94, 7.459], [1.938, 1.94, 7.459], [1.925, 5.807, 7.625], [5.779, 5.807, 7.626], [1.929, 11.519, 8.74], [5.782, 11.519, 8.74], [1.972, 3.784, 8.914], [5.825, 3.784, 8.915], [1.879, 7.842, 8.958], [5.732, 7.842, 8.958], [3.856, 11.369, 10.072], [0.002, 11.368, 10.072], [3.791, 8.404, 10.287], [7.646, 8.405, 10.286], [3.912, 3.405, 10.275], [0.059, 3.405, 10.275], [-0.056, 1.453, 11.992], [3.796, 1.453, 11.992], [3.861, 7.058, 12.34], [7.699, 7.057, 12.339], [7.628, 10.146, 12.312], [3.775, 10.146, 12.312], [5.782, 5.672, 12.544], [1.929, 5.698, 12.559], [3.836, 4.28, 12.561], [-0.007, 4.28, 12.562], [1.863, 0.22, 12.803], [5.717, 0.224, 12.805], [3.41, 2.49, 14.135], [-0.442, 2.49, 14.134], [3.523, 8.492, 14.134], [-0.332, 8.493, 14.134], [5.756, 10.243, 14.656], [1.902, 10.241, 14.655], [5.865, 4.48, 14.737], [2.01, 4.482, 14.738], [5.26, 1.544, 15.282], [5.289, 7.432, 15.312], [1.407, 1.544, 15.284], [1.434, 7.431, 15.31], [3.883, 5.408, 15.903], [3.769, 11.147, 15.902], [0.028, 5.408, 15.903], [-0.084, 11.147, 15.903], [5.666, 3.337, 16.908], [5.686, 9.166, 16.946], [1.813, 3.338, 16.908], [1.832, 9.164, 16.946], [3.342, 7.218, 17.496], [3.352, 1.4, 17.465], [-0.512, 7.218, 17.496], [-0.502, 1.4, 17.465], [3.844, 4.279, 18.124], [3.889, 10.124, 18.206], [-0.01, 4.278, 18.124], [0.035, 10.124, 18.206], [5.352, 6.318, 18.714], [5.448, 0.399, 18.763], [1.498, 6.319, 18.714], [1.595, 0.399, 18.763], [3.377, 2.406, 19.715], [3.492, 8.302, 19.782], [-0.477, 2.406, 19.715], [-0.362, 8.302, 19.782], [5.774, 4.432, 20.226], [5.889, 10.248, 20.6], [1.92, 4.432, 20.226], [2.035, 10.248, 20.6]]}, "structure_relaxed_in_r2scan": {"lattice_angstrom": [[7.707, 0.0, 0.0], [0.0, 11.561, 0.0], [0.914, -5.954, 36.036]], "species": ["Pt", "Pt", "Pt", "Pt", "Si", "Si", "Si", "Si", "Si", "Si", "Si", "Si", "Pt", "Pt", "Pt", "Pt", "Pt", "Pt", "Pt", "Pt", "Ga", "Ga", "Ga", "Ga", "P", "P", "P", "P", "P", "P", "Ga", "Ga", "Ga", "Ga", "Ga", "Ga", "P", "P", "P", "P", "P", "P", "Ga", "Ga", "Ga", "Ga", "Ga", "Ga", "P", "P", "P", "P", "P", "P", "Ga", "Ga", "Ga", "Ga", "Ga", "Ga", "P", "P", "P", "P", "P", "P", "Ga", "Ga", "Ga", "Ga", "Ga", "Ga", "P", "P", "P", "P", "P", "P", "Ga", "Ga", "Ga", "Ga", "Ga", "Ga", "P", "P", "P", "P", "P", "P", "Ga", "Ga", "Ga", "Ga", "Ga", "Ga", "P", "P", "P", "P", "P", "P", "Ga", "Ga", "Ga", "Ga", "Ga", "Ga", "P", "P", "P", "P", "P", "P", "Ga", "Ga", "Ga", "Ga", "Ga", "Ga", "Pt", "Pt", "Pt", "Pt", "Pt", "Pt", "Si", "Si", "Pt", "Pt", "Si", "Si", "Si", "Si", "Si", "Si", "Pt", "Pt", "Pt", "Pt", "Pt", "Pt", "Pt", "Pt", "Si", "Si", "Si", "Si", "Si", "Si", "Si", "Si", "Pt", "Pt", "Pt", "Pt", "Pt", "Pt", "Pt", "Pt", "Si", "Si", "Si", "Si", "Si", "Si", "Si", "Si", "Pt", "Pt", "Pt", "Pt"], "cartesian_positions_angstrom": [[0.505, 7.545, -15.207], [0.443, 1.791, -15.145], [4.298, 1.795, -15.144], [4.356, 7.534, -15.182], [2.751, 11.361, -14.601], [6.6, 11.354, -14.597], [6.773, 5.481, -13.832], [2.912, 5.483, -13.837], [0.782, 9.369, -13.541], [4.646, 9.376, -13.539], [5.131, 3.447, -13.305], [1.276, 3.443, -13.304], [2.442, 7.681, -13.102], [6.402, 1.503, -12.954], [6.315, 7.686, -13.108], [2.559, 1.502, -12.949], [6.646, 10.376, -12.428], [2.785, 10.371, -12.44], [3.342, 3.909, -11.905], [7.198, 3.91, -11.903], [4.59, 0.319, -11.577], [0.735, 0.34, -11.588], [0.472, 7.563, -11.412], [4.322, 7.568, -11.424], [7.752, 5.578, -10.3], [3.901, 5.581, -10.307], [3.842, 2.137, -10.253], [7.698, 2.142, -10.246], [-0.031, 9.569, -10.215], [3.827, 9.573, -10.215], [5.817, 5.689, -8.911], [1.967, 5.691, -8.912], [1.936, 1.972, -8.858], [5.789, 1.97, -8.859], [1.914, 9.629, -8.849], [5.768, 9.624, -8.843], [1.981, 3.85, -7.451], [5.833, 3.847, -7.452], [1.889, 7.658, -7.537], [5.742, 7.655, -7.534], [5.77, 0.014, -7.513], [1.917, 0.016, -7.513], [3.846, 0.004, -6.143], [3.898, 3.856, -6.11], [3.823, 7.692, -6.155], [-0.008, 0.005, -6.144], [0.044, 3.856, -6.111], [-0.029, 7.692, -6.155], [3.854, 1.927, -4.769], [3.854, 5.781, -4.769], [3.854, 9.634, -4.769], [0.0, 1.927, -4.769], [0.0, 5.781, -4.769], [0.0, 9.634, -4.769], [5.781, 9.634, -3.406], [5.781, 1.927, -3.406], [5.781, 5.781, -3.406], [1.927, 9.634, -3.406], [1.927, 1.927, -3.406], [1.927, 5.781, -3.406], [5.781, 0.0, -2.044], [5.781, 3.854, -2.044], [5.781, 7.708, -2.044], [1.927, 0.0, -2.044], [1.927, 3.854, -2.044], [1.927, 7.708, -2.044], [0.0, 7.708, -0.681], [0.0, 0.0, -0.681], [0.0, 3.854, -0.681], [3.854, 7.708, -0.681], [3.854, 0.0, -0.681], [3.854, 3.854, -0.681], [0.0, 9.634, 0.681], [0.0, 1.927, 0.681], [0.0, 5.781, 0.681], [3.854, 9.634, 0.681], [3.854, 1.927, 0.681], [3.854, 5.781, 0.681], [1.927, 5.781, 2.044], [1.927, 9.634, 2.044], [1.927, 1.927, 2.044], [5.781, 5.781, 2.044], [5.781, 9.634, 2.044], [5.781, 1.927, 2.044], [1.927, 7.708, 3.406], [1.927, 0.0, 3.406], [1.927, 3.854, 3.406], [5.781, 7.708, 3.406], [5.781, 0.0, 3.406], [5.781, 3.854, 3.406], [3.854, 3.854, 4.769], [3.854, 7.708, 4.769], [3.854, 0.0, 4.769], [7.708, 3.854, 4.769], [7.708, 7.708, 4.769], [7.708, 0.0, 4.769], [3.876, 5.788, 6.214], [3.877, 9.626, 6.084], [3.881, 1.93, 6.115], [7.728, 5.785, 6.213], [7.741, 9.627, 6.09], [7.736, 1.929, 6.121], [1.964, 9.596, 7.426], [5.809, 9.599, 7.402], [5.809, 1.941, 7.465], [1.963, 1.948, 7.47], [1.952, 5.795, 7.634], [5.809, 5.8, 7.631], [1.992, 11.523, 8.75], [5.827, 11.518, 8.742], [2.023, 3.776, 8.962], [5.87, 3.767, 8.952], [1.962, 7.828, 8.978], [5.812, 7.839, 8.946], [3.922, 11.404, 10.105], [0.06, 11.424, 10.064], [3.893, 8.337, 10.314], [7.744, 8.417, 10.267], [3.972, 3.324, 10.307], [0.11, 3.324, 10.288], [-0.017, 1.386, 12.033], [3.799, 1.405, 12.058], [4.115, 7.028, 12.359], [7.452, 6.971, 12.217], [7.557, 10.078, 12.288], [3.737, 10.079, 12.312], [5.716, 5.282, 12.302], [1.901, 6.15, 12.814], [3.595, 4.31, 12.543], [0.079, 4.276, 12.552], [1.858, 0.102, 12.764], [5.721, 0.204, 12.789], [3.181, 2.519, 14.091], [-0.574, 2.522, 14.083], [3.321, 8.346, 14.086], [-0.499, 8.39, 14.041], [5.747, 10.261, 14.677], [1.878, 10.217, 14.676], [5.768, 4.53, 14.74], [1.897, 4.548, 14.749], [5.09, 1.593, 15.162], [5.206, 7.462, 15.275], [1.254, 1.627, 15.279], [1.316, 7.42, 15.272], [3.787, 5.452, 15.896], [3.72, 11.173, 15.876], [-0.119, 5.455, 15.905], [-0.109, 11.174, 15.887], [5.578, 3.317, 16.851], [5.564, 9.169, 16.933], [1.756, 3.377, 16.888], [1.703, 9.143, 16.943], [3.274, 7.238, 17.52], [3.285, 1.426, 17.454], [-0.573, 7.264, 17.515], [-0.618, 1.416, 17.458], [3.79, 4.288, 18.106], [3.748, 10.167, 18.189], [-0.077, 4.279, 18.102], [-0.094, 10.187, 18.192], [5.301, 6.31, 18.721], [5.368, 0.378, 18.768], [1.429, 6.31, 18.717], [1.546, 0.381, 18.755], [3.394, 2.456, 19.709], [3.362, 8.38, 19.802], [-0.477, 2.447, 19.701], [-0.492, 8.389, 19.804], [5.675, 4.432, 20.248], [5.835, 10.356, 20.714], [1.822, 4.443, 20.245], [1.97, 10.348, 20.706]]}}], "notes_on_the_results": {"notes": ["the search could add or remove atoms at the chemical potentials given, as if from a reservoir, and the interface energy includes what that gained; had the two crystals been their only source, with pure elements left over, the same cells would give 1.46 J/m², or less if those elements reacted in turn"]}, "run_times": ["structure search with the learned potential PET-MAD, 3 runs (127 to 172 atoms): 751 to 982 s each on 16 vCPUs (AMD EPYC).", "r²SCAN relaxation in our DFT code, 3 runs (127 to 172 atoms): 179 to 490 s each on 16 vCPUs (AMD EPYC, Intel Xeon).", "r²SCAN single point in our DFT code (144 atoms): 2,143 s on 16 vCPUs (Intel Xeon).", "r²SCAN single point in our DFT code, 2 runs (127 to 172 atoms): 309 to 348 s each on 16 vCPUs (Intel Xeon)."]}